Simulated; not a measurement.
{"formula": "Ag3AuTe2", "space_group": "I4_132", "property": "band gap under pressure", "method": {"name": "r²SCAN, from cells of slightly less and more volume with the shape and atoms relaxed, at 0 K", "program": "dft", "known_error": "In our tests of r²SCAN on nine mostly stiff crystals without moments, the gap's dE/d ln V was on average 1.0 eV from the measured one and its dE/dP 7 meV per GPa, though a soft crystal's error per GPa can be many times that."}, "notes": ["The remaining notes are on the crystal's structure and ground state.", "The ground state's band edges weren't searched for again with spin–orbit coupling, so its gap with that may be too wide. The ground state's two gaps alone don't show whether spin–orbit coupling has inverted the bands.", "r²SCAN puts Cu's and Ag's filled d levels too high, so such a compound's gap is typically 0.6 to 1.1 eV too narrow, and can close."], "caution": "Some of these results are doubtful; see the notes after them.", "values": {"gap_slope_with_pressure_meV_per_GPa": -40.0, "gap_slope_with_log_volume_eV": 1.84, "least_direct_gap_slope_with_log_volume_eV": 0.32, "hydrostatic_bulk_modulus_GPa": 46.0}, "measured": ["Measured: bulk modulus 52 GPa (cubic petzite, powder, high-pressure XRD)."], "structure": {"cell": {"a": 10.468}, "sites": [["Ag", "24f", 0.3569, 0, 0.25], ["Au", "8a", 0.125, 0.125, 0.125], ["Te", "16e", 0.2705, 0.2705, 0.2705]], "relaxed_in": "r²SCAN", "starting_structure": "a measured one from the Crystallography Open Database"}, "ground_state": {"method": "r²SCAN", "program": "dft", "energy_above_hull_meV_per_atom": 1, "band_gap_eV": 0.31, "band_gap_with_spin_orbit_eV": 0.24, "magnetic_order": "none"}, "notes_on_the_results": {"notes": ["With 1% less and more volume (steps of 0.01 in ln V), and the shape and atoms relaxed, the pressure changes by +0.48 and −0.44 GPa, which is a bulk modulus of 46.0 GPa.", "The r²SCAN gap changes by −18 meV when squeezed and by +19 meV when stretched, so dE/d ln V is 1.84 eV and dE/dP is −40.0 meV per GPa.", "The least direct gap changes by −2 meV when squeezed and by +4 meV when stretched, so its dE/d ln V is 0.32 eV and its dE/dP is −6.9 meV per GPa.", "A slope of under 1 eV in the volume is within the method's error, so even its sign is unsure.", "Spin–orbit coupling may invert the bands, and these values, which leave it out, could then be far off.", "The remaining notes are on the crystal's structure and ground state.", "Learned potentials relaxed some other structures of this formula and put them higher, and DFT didn't calculate them, so one may still be lower."]}, "run_times": {"this_property": ["r²SCAN relaxation in a fixed cell, 3 runs (24 atoms, 4×4×4 k-mesh): from 15 s (1 step) to 36 s (4 steps) on 16 vCPUs (AMD EPYC), summing to 81 s.", "r²SCAN single point with band energies, 3 runs (24 atoms, 4×4×4 k-mesh, bands at 7 k-points): 52 s each on 4 vCPUs (AMD EPYC), summing to 2.6 min.", "Together these used 32 vCPU-minutes."]}}